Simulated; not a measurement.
{"formula": "CaLa2Ni4In2", "space_group": "C2/m", "property": "optical response and colour of a metal", "method": {"name": "r²SCAN", "program": "dft", "known_error": "In our tests on 21 metals, its reflectance near 633 nm missed the measured one by 4 percentage points in the median, but by 19 to 28 in copper, TiN and AuAl₂, and in an earlier test by 38 in VN."}, "notes": ["The spectrum is that of independent particles, without local fields or spin–orbit coupling. The free electrons' damping isn't calculated, but taken as 0.1 eV. The transitions between bands are smeared by 0.1 eV, and their lifetimes, which would smooth peaks and dips, are left out.", "A reflectance is a flat surface's at normal incidence, and the colour is that of its mirror reflection in daylight. They and ε are means over polarisations. The film is free-standing and has that mean ε, and the sunlight is AM1.5G. The sphere is far smaller than the wavelength, and a value for a range is a mean over photon energy.", "r²SCAN misplaces the f levels of La, so the transitions from or to them are unreliable.", "The lowest plasmon is taken as the first energy at which ε₁ rises through zero with an ε₂ under 2, or under 5 if that zero is sharp. The strongest peak of energy loss can lie far higher. Over 8 eV ε₁ often grazes zero, so the plasmon can be many eV wide, and another zero could have counted. Its energy hasn't been tested against measurement."], "values": {"unscreened_plasma_energy_of_free_electrons_eV": 3.06, "least_unscreened_plasma_energy_over_polarisations_eV": 2.35, "polarisation_of_plasmon_and_onset": "in the direction in which the crystal conducts best", "lowest_plasmon_eV": 11.94, "interband_onset_eV": null, "reflectance_percent": {"450 nm": 52, "550 nm": 54, "633 nm": 54, "650 nm": 54}, "permittivity_at_633_nm": {"ε1": -0.95, "ε2": 18}, "interband_ε2": {"0.5 eV": 74, "0.75 eV": 48, "1 eV": 35, "1.25 eV": 23, "1.5 eV": 19, "2 eV": 18, "3 eV": 12, "5 eV": 5.5}, "plasmonic_quality_−ε1/ε2_at_633_nm": 0.05, "colour_CIELAB": {"L*": 78, "a*": -1, "b*": 1, "C*": 2}, "sunlight_absorbed_by_an_opaque_piece_percent": 42, "daylight_through_a_10_nm_film_percent": 26, "width_of_hyperbolic_range_eV": 0.0, "absorption_of_a_small_sphere_in_water_um2_per_um3": {"400 to 700 nm": 18, "700 to 1350 nm": 6.0}, "mean_interband_ε2_from_800_to_2500_nm": 37}, "structure": {"cell": {"a": 10.415, "b": 4.355, "c": 8.462, "beta": 96.27}, "sites": [["Ca", "2a", 0, 0, 0], ["La", "4i", 0.375, 0, 0.623], ["Ni", "4i", 0.0801, 0, 0.6232], ["Ni", "4i", 0.2569, 0, 0.915], ["In", "4i", 0.325, 0, 0.2141]], "relaxed_in": "r²SCAN", "starting_structure": "a calculated one from the Open Quantum Materials Database"}, "ground_state": {"method": "r²SCAN", "program": "dft", "energy_above_hull_meV_per_atom": 93, "magnetic_order": "none"}, "notes_on_the_results": {"notes": ["The free electrons' plasma energy is 3.06 eV (3.8 along b, 2.8 perpendicular to the ab plane and 2.4 along a). The plasmon is given for light polarised in the direction in which the crystal conducts best. With the transitions between bands, the lowest plasmon lies at 11.94 eV, where that polarisation's ε₁ rises through zero and ε₂, with the free electrons' part, is 0.70.", "For light polarised in the direction in which the crystal conducts best, the ε₂ of the transitions between bands is already over 1 at 0.3 eV, the lowest energy that is looked at, so no onset is given. A clear window, in which it stays under 1 just above the plasmon, is looked for only where the plasmon lies under 5 eV.", "At 633 nm, by axis, ε is −4.7 + 18i at 39° from a, −2.2 + 17i along b and 4.1 + 19i at 32° from c. Depending on the polarisation, the reflectance runs from 50 to 58%, a contrast of 8 points.", "The absorption of a small sphere of it in water has no strong, clear peak between 0.5 and 5 eV, but rises to 87 μm² per μm³ by 5 eV. The sphere's plasmon needs ε₁ near −3.5 and a small ε₂.", "From 0.33 eV to 2.79 eV, ε₁ is negative for one polarisation and positive for another. But to count as hyperbolic it has to be larger in size than ε₂ in both, and no such range is 0.05 eV wide. Within that stretch it comes nearest at 1.55 eV, where ε is −5.1 + 16i along b and 5.4 + 18i at 35° from a."]}, "run_times": {"this_property": ["r²SCAN single point with independent-particle optics (9 atoms, 300 k-points, 170 bands, k·p interpolation between the k-points): 5.9 min on 4 vCPUs (Intel Xeon)."]}}